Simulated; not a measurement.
{"series": "Ions by the loss of SH from SiMeₙ(SH), in the gas", "what_changes": "the number of Me ligands, n", "about": "These values are gathered from the members' own records, and the series may have further members that aren't given here. A pair of members is compared in the methods that have both. The methods disagree on it if two put it in opposite orders, each by more than any stated margin, and it's otherwise too close to tell if one is within that margin. Signs are counted likewise. A percentage is null where the mean size is within the margin. Agreement between methods doesn't show that they're right.", "quantities": [{"quantity": "the threshold at 0 K of dissociative attachment, with the electron on what is lost, in eV", "methods_and_checks": ["A threshold is the least energy that an electron has to bring for the parts at rest, with no barrier or resonance calculated, and a negative one means that the step gives out energy. Single points in PySCF, in a triple-zeta basis with diffuse functions (quadruple zeta for CCSD(T)), on ωB97X-D3(BJ) structures, with a shared spin–orbit shift and, unless the value is vertical, zero-point energy. A member may never have been made. Each ion has the lowest form that any start reached. Other isomers weren't searched for, and may lie lower. Thresholds of attachment aren't checked against measurements."], "members": [{"member": "e⁻ + SiMe(SH) → SiMe + SH⁻", "ωB97M-V": 1.59, "PBE0-D3(BJ)": 1.58, "r²SCAN-D4": 1.54, "B2GP-PLYP-D3(BJ)": 1.57, "CCSD(T)": 1.52}, {"member": "e⁻ + SiMe2(SH) → SiMe2 + SH⁻", "ωB97M-V": 0.48, "PBE0-D3(BJ)": 0.87, "r²SCAN-D4": 0.93, "B2GP-PLYP-D3(BJ)": 0.72, "CCSD(T)": 0.56}, {"member": "e⁻ + SiMe3(SH) → SiMe3 + SH⁻", "ωB97M-V": 1.85, "PBE0-D3(BJ)": 1.75, "r²SCAN-D4": 1.67, "B2GP-PLYP-D3(BJ)": 1.8, "CCSD(T)": 1.79}], "agreement": {"margin": 0.05, "all methods": {"on_each_member's_sign": {"agree": 3, "disagree": 0}, "on_each_pair's_order": {"agree": 3, "disagree": 0}}, "PBE0-D3(BJ) against ωB97M-V": {"on_each_member's_sign": {"agree": 3, "disagree": 0}, "on_each_pair's_order": {"agree": 3, "disagree": 0}, "mean_difference": 0.0933, "mean_absolute_difference_as_percent_of_the_mean_size": 12.8, "mean_absolute_difference_in_changes_between_members_as_percent_of_their_mean_size": 35.8}, "r²SCAN-D4 against ωB97M-V": {"on_each_member's_sign": {"agree": 3, "disagree": 0}, "on_each_pair's_order": {"agree": 3, "disagree": 0}, "mean_difference": 0.0733, "mean_absolute_difference_as_percent_of_the_mean_size": 17.3, "mean_absolute_difference_in_changes_between_members_as_percent_of_their_mean_size": 46.0}, "B2GP-PLYP-D3(BJ) against ωB97M-V": {"on_each_member's_sign": {"agree": 3, "disagree": 0}, "on_each_pair's_order": {"agree": 3, "disagree": 0}, "mean_difference": 0.0567, "mean_absolute_difference_as_percent_of_the_mean_size": 7.9, "mean_absolute_difference_in_changes_between_members_as_percent_of_their_mean_size": 21.2}, "CCSD(T) against ωB97M-V": {"on_each_member's_sign": {"agree": 3, "disagree": 0}, "on_each_pair's_order": {"agree": 3, "disagree": 0}, "mean_difference": -0.0167, "mean_absolute_difference_as_percent_of_the_mean_size": 5.4, "mean_absolute_difference_in_changes_between_members_as_percent_of_their_mean_size": 10.9}}}, {"quantity": "the threshold at 0 K of dissociative ionisation, in eV", "methods_and_checks": ["A threshold is the least energy that an electron has to bring for the parts at rest, with no barrier or resonance calculated, and a negative one means that the step gives out energy. Single points in PySCF, in a triple-zeta basis with diffuse functions (quadruple zeta for CCSD(T)), on ωB97X-D3(BJ) structures, with a shared spin–orbit shift and, unless the value is vertical, zero-point energy. A member may never have been made. Each ion has the lowest form that any start reached. Other isomers weren't searched for, and may lie lower. The check that follows covers only the members that are marked as within it. On 16 measured thresholds of dissociative ionisation (of halomethanes, three hydrides and three carbonyls), ωB97M-V is off by a mean of 0.25 eV (2.1%), which passes the limit of 3% that was set beforehand, as do its trends."], "members": [{"member": "e⁻ + SiMe(SH) → SiMe⁺ + SH + 2 e⁻", "ωB97M-V": 10.64, "PBE0-D3(BJ)": 10.87, "r²SCAN-D4": 10.92, "B2GP-PLYP-D3(BJ)": 10.7, "CCSD(T)": 10.78}, {"member": "e⁻ + SiMe2(SH) → SiMe2⁺ + SH + 2 e⁻", "ωB97M-V": 10.49, "PBE0-D3(BJ)": 10.62, "r²SCAN-D4": 10.61, "B2GP-PLYP-D3(BJ)": 10.53, "CCSD(T)": 10.65}, {"member": "e⁻ + SiMe3(SH) → SiMe3⁺ + SH + 2 e⁻", "ωB97M-V": 10.17, "PBE0-D3(BJ)": 10.18, "r²SCAN-D4": 10.17, "B2GP-PLYP-D3(BJ)": 10.15, "CCSD(T)": 10.29}], "agreement": {"margin": 0.05, "all methods": {"on_each_member's_sign": {"agree": 3, "disagree": 0}, "on_each_pair's_order": {"agree": 3, "disagree": 0}}, "PBE0-D3(BJ) against ωB97M-V": {"on_each_member's_sign": {"agree": 3, "disagree": 0}, "on_each_pair's_order": {"agree": 3, "disagree": 0}, "mean_difference": 0.123, "mean_absolute_difference_as_percent_of_the_mean_size": 1.2, "mean_absolute_difference_in_changes_between_members_as_percent_of_their_mean_size": 46.8}, "r²SCAN-D4 against ωB97M-V": {"on_each_member's_sign": {"agree": 3, "disagree": 0}, "on_each_pair's_order": {"agree": 3, "disagree": 0}, "mean_difference": 0.133, "mean_absolute_difference_as_percent_of_the_mean_size": 1.3, "mean_absolute_difference_in_changes_between_members_as_percent_of_their_mean_size": 59.6}, "B2GP-PLYP-D3(BJ) against ωB97M-V": {"on_each_member's_sign": {"agree": 3, "disagree": 0}, "on_each_pair's_order": {"agree": 3, "disagree": 0}, "mean_difference": 0.0267, "mean_absolute_difference_as_percent_of_the_mean_size": 0.4, "mean_absolute_difference_in_changes_between_members_as_percent_of_their_mean_size": 17.0}, "CCSD(T) against ωB97M-V": {"on_each_member's_sign": {"agree": 3, "disagree": 0}, "on_each_pair's_order": {"agree": 3, "disagree": 0}, "mean_difference": 0.14, "mean_absolute_difference_as_percent_of_the_mean_size": 1.3, "mean_absolute_difference_in_changes_between_members_as_percent_of_their_mean_size": 8.5}}}, {"quantity": "the threshold at 0 K of dissociative attachment, with the electron on what remains, in eV", "methods_and_checks": ["A threshold is the least energy that an electron has to bring for the parts at rest, with no barrier or resonance calculated, and a negative one means that the step gives out energy. Single points in PySCF, in a triple-zeta basis with diffuse functions (quadruple zeta for CCSD(T)), on ωB97X-D3(BJ) structures, with a shared spin–orbit shift and, unless the value is vertical, zero-point energy. A member may never have been made. Each ion has the lowest form that any start reached. Other isomers weren't searched for, and may lie lower. Thresholds of attachment aren't checked against measurements."], "members": [{"member": "e⁻ + SiMe(SH) → SiMe⁻ + SH", "ωB97M-V": 3.15, "PBE0-D3(BJ)": 2.87, "r²SCAN-D4": 2.75, "B2GP-PLYP-D3(BJ)": 3.0, "CCSD(T)": 2.93}, {"member": "e⁻ + SiMe2(SH) → SiMe2⁻ + SH", "ωB97M-V": 2.42, "PBE0-D3(BJ)": 2.51, "r²SCAN-D4": 2.48, "B2GP-PLYP-D3(BJ)": 2.48, "CCSD(T)": 2.36}, {"member": "e⁻ + SiMe3(SH) → SiMe3⁻ + SH", "ωB97M-V": 3.2, "PBE0-D3(BJ)": 3.23, "r²SCAN-D4": 3.19, "B2GP-PLYP-D3(BJ)": 3.21, "CCSD(T)": 3.12}], "agreement": {"margin": 0.05, "all methods": {"on_each_member's_sign": {"agree": 3, "disagree": 0}, "on_each_pair's_order": {"agree": 2, "disagree": 0, "too_close_to_tell": 1}}, "PBE0-D3(BJ) against ωB97M-V": {"on_each_member's_sign": {"agree": 3, "disagree": 0}, "on_each_pair's_order": {"agree": 2, "disagree": 0, "too_close_to_tell": 1}, "mean_difference": -0.0533, "mean_absolute_difference_as_percent_of_the_mean_size": 4.6, "mean_absolute_difference_in_changes_between_members_as_percent_of_their_mean_size": 47.4}, "r²SCAN-D4 against ωB97M-V": {"on_each_member's_sign": {"agree": 3, "disagree": 0}, "on_each_pair's_order": {"agree": 2, "disagree": 0, "too_close_to_tell": 1}, "mean_difference": -0.117, "mean_absolute_difference_as_percent_of_the_mean_size": 5.4, "mean_absolute_difference_in_changes_between_members_as_percent_of_their_mean_size": 59.0}, "B2GP-PLYP-D3(BJ) against ωB97M-V": {"on_each_member's_sign": {"agree": 3, "disagree": 0}, "on_each_pair's_order": {"agree": 2, "disagree": 0, "too_close_to_tell": 1}, "mean_difference": -0.0267, "mean_absolute_difference_as_percent_of_the_mean_size": 2.5, "mean_absolute_difference_in_changes_between_members_as_percent_of_their_mean_size": 26.9}, "CCSD(T) against ωB97M-V": {"on_each_member's_sign": {"agree": 3, "disagree": 0}, "on_each_pair's_order": {"agree": 2, "disagree": 0, "too_close_to_tell": 1}, "mean_difference": -0.12, "mean_absolute_difference_as_percent_of_the_mean_size": 4.1, "mean_absolute_difference_in_changes_between_members_as_percent_of_their_mean_size": 20.5}}}]}